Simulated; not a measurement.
{"property": "how strain changes a point defect's energies", "host": "hcp Ti", "formula": "Ti", "defect": "Cr on a site of Ti", "symbol": "Cr_Ti", "method": "Plane-wave PAW DFT, in a supercell of 96 sites with 6×6×4 k-points, Methfessel–Paxton smearing of 0.2 eV and the defect's own symmetry, at 0 K and without vibrations, dispersion or spin–orbit coupling. It started on that site and was rattled and relaxed, and no other site was searched. PBEsol relaxed the atoms to 0.005 eV/Å without strain, and to 0.01 at each strain of the series. r²SCAN and RPBE each moved the atoms again, without strain. Each method has its own lattice and elastic constants, and its cutoff's middle is 390 eV in PBEsol, 570 eV in r²SCAN and 390 eV in RPBE. Each relaxed cell was searched for lower electronic states of that symmetry. A strained one starts from the unstrained structure and magnetic order, so another form may come lower under strain. Dipoles come from the stress less the perfect supercell's, averaged over the defect's own symmetry.", "known_error": "On about 4×4×4 k-points the main method (PBEsol, or RPBE in Fe, Co and Ni) missed 63 measured volumes of solutes and vacancies in elemental metals by just over 25% of their mean size on average, with every clear sign right, which narrowly fails a mark that was set beforehand. It was worst in iron and for both vacancies that were checked, whose contractions came out about twice the measured ones. No compound was checked. The series' departures from straight lines depend on the k-mesh, and are unsure.", "definitions": "Strain and stress are positive in tension. The conventional cell's a lies along x and its b in the plane of x and y, and tensors are listed as xx, yy, zz, yz, xz and xy. The elastic dipole is minus the formation energy's slope in the strain, with the atoms' chemical potentials fixed. The relaxation volume is that energy's slope in the pressure, where 1 Å³ is 6.24 meV/GPa. It's the crystal's change of volume at a fixed number of sites. An atom's listed neighbours are only its nearest, and may leave out bonds that are over about a tenth longer. Under biaxial strain the crystal is a film on the named plane with a free face, and under uniaxial stress a bar along the named direction with free sides, both by linear elasticity.", "notes": ["In this host the slopes under biaxial strain or uniaxial stress may depend on the k-mesh. In three of eight repeats on a finer k-mesh in non-cubic metals, a single defect's slope under biaxial strain or uniaxial stress moved by 12 to 17%, while its volume held."], "host_crystal": {"space_group": "P6_3/mmc", "a_b_c_Å": {"PBEsol": [2.901, 2.901, 4.589], "r²SCAN": [2.936, 2.936, 4.637], "RPBE": [2.967, 2.967, 4.695]}, "volume_per_atom_Å3": {"PBEsol": 16.72, "r²SCAN": 17.3, "RPBE": 17.89}, "bulk_modulus_GPa": {"PBEsol": 120, "r²SCAN": 118, "RPBE": 106}, "elastic_constants_in_PBEsol_GPa": {"C11": 178, "C12": 95, "C13": 82, "C33": 201, "C44": 41, "C66": 41}}, "structure_in_PBEsol": {"point_group_within_0.04_Å": "-6m2", "in_words": "One Cr has 12 Ti at 2.79 to 2.88 Å, and lies on a site of Ti, which in the perfect crystal has 12 neighbours at a mean 2.87 Å. The largest moments, in μB, are 2.17 on Cr.", "nearest_atoms_Å": ["Cr 0.00 0.00 0.00", "Ti 1.42 -0.82 2.26", "Ti 1.42 -0.82 -2.26", "Ti 0.00 1.64 2.26", "Ti -1.42 -0.82 2.26", "Ti 0.00 1.64 -2.26", "Ti -1.42 -0.82 -2.26", "Ti -1.47 2.48 0.00", "Ti -2.88 0.03 0.00", "Ti 1.41 -2.51 0.00", "Ti 2.88 0.03 0.00", "Ti -1.41 -2.51 0.00", "Ti 1.47 2.48 0.00"]}, "change_in_the_cell's_moment_μB": {"PBEsol": 2.7, "r²SCAN": 3.0, "RPBE": 3.0}, "guest's_moment_μB": {"PBEsol": 2.2, "r²SCAN": 3.2, "RPBE": 2.8}, "elastic_dipole_eV": {"PBEsol": [-3.0, -3.0, -4.2, 0.0, 0.0, 0.0], "r²SCAN": [-1.2, -1.2, -1.6, 0.0, 0.0, 0.0], "RPBE": [-2.0, -2.0, -2.8, 0.0, 0.0, 0.0]}, "relaxation_volume_Å3": {"PBEsol": -4.5, "r²SCAN": -1.8, "RPBE": -3.5}, "slopes_of_the_formation_energy": {"meV_per_%_of_biaxial_strain": {"(0 0 1)": {"PBEsol": 25, "r²SCAN": 12, "RPBE": 19}}, "meV_per_%_of_strain_under_uniaxial_stress": {"[1 0 0]": {"PBEsol": 7, "r²SCAN": 4, "RPBE": 6}}}, "agreement_of_the_methods": "Each of the defect's volumes and slopes has 3 methods. Of the 2 that aren't close to zero, they agree on every sign, and their range is a median 57% of the largest size.", "series_in_PBEsol": {"hydrostatic_pressure": {"volume_change_%": [-1.5, 0.0, 1.5], "pressure_GPa": [1.85, 0.0, -1.74], "defect": {"change_in_formation_energy_meV": [-52, 0, 49], "mean_distance_from_Cr_to_its_12_nearest_Ti_Å": [2.818, 2.834, 2.848]}}, "biaxial_strain_on_(0 0 1)": {"strain_%": [-2.0, -1.0, 0.0, 1.0, 2.0], "stress_GPa": [-4.26, -2.1, 0.0, 2.02, 3.93], "volume_change_per_unit_strain": 1.18, "defect": {"change_in_formation_energy_meV": [-72, -31, 0, 20, 28], "mean_distance_from_Cr_to_its_12_nearest_Ti_Å": [2.809, 2.822, 2.834, 2.845, 2.855]}}, "uniaxial_stress_along_[1 0 0]": {"strain_%": [-1.0, 0.0, 1.0], "stress_GPa": [-1.24, 0.0, 1.11], "volume_change_per_unit_strain": 0.34, "defect": {"change_in_formation_energy_meV": [-14, 0, 1], "mean_distance_from_Cr_to_its_12_nearest_Ti_Å": [2.831, 2.834, 2.837]}}}, "run_times": ["PBEsol relaxation, in the DFT code (96 atoms): 134 s on 32 vCPUs (AMD EPYC 9755).", "PBEsol relaxation and search for lower states of the perfect supercell, in the DFT code (96 atoms): 93 s on 32 vCPUs (AMD EPYC).", "PBEsol relaxation and search for lower states, in the DFT code (96 atoms): 273 s on 32 vCPUs (Intel Xeon).", "PBEsol relaxations and searches for lower states under strain of the perfect supercell, in the DFT code, 3 runs (96 atoms): 123 to 207 s each on 32 vCPUs (AMD EPYC).", "PBEsol relaxations and searches for lower states under strain, in the DFT code, 3 runs (96 atoms): 1,082 to 1,367 s each on 32 vCPUs (Intel Xeon).", "r²SCAN relaxation and search for lower states of the perfect supercell, in the DFT code (96 atoms): 184 s on 32 vCPUs (Intel Xeon).", "r²SCAN relaxation and search for lower states, in the DFT code (96 atoms): 661 s on 32 vCPUs (Intel Xeon).", "RPBE relaxation and search for lower states of the perfect supercell, in the DFT code (96 atoms): 54 s on 32 vCPUs (AMD EPYC).", "RPBE relaxation and search for lower states, in the DFT code (96 atoms): 542 s on 32 vCPUs (Intel Xeon)."]}